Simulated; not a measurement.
{"formula": "TaCoIrCu", "space_group": "F-43m", "property": "Bader charges", "method": {"name": "r²SCAN, with Bader's analysis of the density", "program": "our DFT code", "known_error": "In our tests on over 100 crystals, our DFT code's and VASP's mean charges of an element differed by 0.01 e in the median, and by about 0.3 e at most, in perchlorates, where our DFT code's match a calculation with all the electrons."}, "notes": ["A Bader charge is not an oxidation state: in a salt it's usually smaller, and in an alloy it also counts how the atoms share the space.", "Our own script averages the atoms' charges, and gives any maximum of the density on a bond between two like atoms of a non-metal or metalloid to those atoms.", "Electrons between the atoms, as in an electride, count as an atom's unless the density has a maximum there.", "The values leave out spin–orbit coupling.", "The remaining notes are on the crystal's structure and ground state.", "r²SCAN puts the magnetic metals Cr, Fe and Co too low in energy beside many of their compounds, so one that has been made can seem unstable, most of all where that element is among its competing phases.", "A non-collinear magnetic order, of which none was calculated, may be lower.", "r²SCAN can give a metal moments that are too large, or that the real one lacks, and can choose the wrong order."], "caution": "The crystal's structure or ground state is in some doubt; see the notes after the results.", "values": {"mean_charges_e": {"Ta": 1.47, "Co": -0.13, "Ir": -1.39, "Cu": 0.04}, "mean_basin_volumes_Å3": {"Ta": 12.4, "Co": 12.0, "Ir": 19.3, "Cu": 11.0}}, "structure": {"cell": {"a": 6.03}, "sites": [["Ta", "4a", 0, 0, 0], ["Co", "4c", 0.25, 0.25, 0.25], ["Ir", "4d", 0.75, 0.75, 0.75], ["Cu", "4b", 0.5, 0.5, 0.5]], "relaxed_in": "r²SCAN", "starting_structure": "a calculated one from the Alexandria database"}, "ground_state": {"method": "r²SCAN", "program": "our DFT code", "energy_above_hull_meV_per_atom": 66, "magnetic_order": "antiferromagnetic"}, "notes_on_the_results": {"notes": ["The remaining notes are on the crystal's structure and ground state.", "In its magnetic order, a distortion strains the crystal by up to 2.2%, which is averaged out in the structure that is given."]}, "run_times": {"this_property": ["Our DFT code, r²SCAN single point with Bader charges (8 atoms, 2,048 k-points, spin-polarised): 2.2 min on 16 vCPUs (Intel Xeon)."]}}